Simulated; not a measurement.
{"formula": "Cs3Sr2Br4Cl3", "space_group": "Imm2", "property": "effective masses", "method": {"name": "r²SCAN+rVV10 without spin–orbit coupling or phonons, as the bare bands' conductivity masses, averaged over each edge's carriers at 300 K", "program": "The DFT code and BoltzTraP2 26.3.1", "known_error": "We have no test on bands as narrow as its holes', whose masses depend strongly on the functional, and whose real carriers often hop as small polarons, while in our tests the electrons' masses of 12 semiconductors were 8% off HSE06's."}, "notes": ["A carrier's mass is the harmonic mean over directions.", "The distance to the next band is the least at one k-point, among the states within 0.1 eV of the edge.", "Coordinates of k are in the reciprocal axes of the conventional cell.", "The remaining notes are on the crystal's structure and ground state.", "The gap of a halide in r²SCAN+rVV10 is typically 25 to 35% too narrow, by our tests."], "caution": "Some of these results are doubtful; see the notes after them.", "values": {"electron_mass_mₑ": 0.41, "electron_masses_by_direction_mₑ": {"along c": 0.39, "along a": 0.4, "along b": 0.45}, "electron_density_of_states_mass_mₑ": 0.41, "effective_density_of_conduction_states_at_300_K_per_cm3": 6.5e+18, "conduction_bottom_at": "Γ", "distance_to_the_next_conduction_band_eV": 0.51, "hole_mass_mₑ": 8.3, "hole_masses_by_direction_mₑ": {"along c": 5.2, "along a": 6.8, "along b": 43}, "hole_density_of_states_mass_mₑ": 9.9, "effective_density_of_valence_states_at_300_K_per_cm3": 7.8e+20, "valence_top_at": "zone-boundary point k = (0.5, 0, 0.5)", "distance_to_the_next_valence_band_eV": 0.0}, "structure": {"cell": {"a": 5.607, "b": 29.138, "c": 5.892}, "sites": [["Cs", "2a", 0, 0, 0], ["Cs", "4d", 0, 0.1797, 0.0435], ["Sr", "4d", 0, 0.4027, 0.0408], ["Br", "4d", 0, 0.3005, 0.0386], ["Br", "4d", 0, 0.4088, 0.5418], ["Cl", "2b", 0, 0.5, 0.0542], ["Cl", "4d", 0, 0.0954, 0.5502]], "relaxed_in": "r²SCAN+rVV10", "starting_structure": "a calculated one from the Alexandria database"}, "ground_state": {"method": "r²SCAN+rVV10", "program": "dft", "energy_above_hull_meV_per_atom": 45, "magnetic_order": "none"}, "notes_on_the_results": {"notes": ["With spin–orbit coupling the valence top is at Γ, so the holes' masses may differ from these."]}, "run_times": {"this_property": ["r²SCAN+rVV10 single point with band energies, 6 runs (12 atoms, 25 k-points): from 10 s (bands at 27 k-points) to 44 s (bands at 320 k-points) on 16 vCPUs, summing to 2.5 min.", "BoltzTraP2, band interpolation and Boltzmann transport (12 atoms, 9 bands, 335 irreducible k-points): 7 s on 4 vCPUs (Intel Xeon).", "Together these used 41 vCPU-minutes."]}}